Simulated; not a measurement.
{"series": "one dangling bond's passivants (at H161, a dangling bond on N, backed by two Ga and one Al) in a stack of Si₃N₄ on the polar faces of Al₀.₂₅Ga₀.₇₅N, by the passivant", "what_changes": "the passivant", "about": "These values are gathered from the members' own records, and the series may have further members that aren't given here. A pair of members is compared in the methods that have both. The methods disagree on it if two put it in opposite orders, each by more than any stated margin, and it's otherwise too close to tell if one is within that margin. Signs are counted likewise. A percentage is null where the mean size is within the margin. Agreement between methods doesn't show that they're right.", "quantities": [{"quantity": "the binding energy against the free atoms or radicals, in eV, with the Fermi level at mid-gap in Al₀.₂₅Ga₀.₇₅N", "methods_and_checks": ["Plane-wave PAW DFT, with waves that fade out about a cutoff of 510 eV and end at 561, the one k-point (¼, ¼, ¼) and 0.01 eV of Gaussian smearing. The meta-GGA r²SCAN and the screened hybrid HSE06 each relaxed all the atoms, at a fixed lattice. The learned potential PET-MAD proposed the forms. Each defect is in its lowest held charge, and a group such as OH is whole unless a note says otherwise. A layer's band edges are calculated apart, in the same functional on a k-mesh, and lined up by the potential at its inner atoms. They are the bulk material's, and lack a thin layer's confinement, though a monolayer's are those of the lone sheet. A crystal's have r²SCAN's shift from spin–orbit coupling, which nothing else has, and a glass's lie in the tails of its bands. Against 10 measured activation energies of H₂'s reaction with dangling bonds and of the H's loss, with zero-point terms, HSE06 was 0.35 eV off on average (16% of their size). That missed our marks, but beat predicting no change between like cases. The others' mean misses were: HISS 0.36 eV (17%), r²SCAN 0.39 eV (18%). At the Si and Ge of a channel, its barriers counted from H₂ in the gas were on average 0.33 eV too low (21%), and its energies to free an H atom 0.48 eV too high (18%). Some of the measured barriers count from H₂ dissolved in the oxide, which could move that first error by 0.1 eV (6%) either way. Those are all in Si, SiGe, SiC or SiO₂, and no other material's, passivant's or step's energy was checked. r²SCAN's anharmonic X–H stretches were on average 2.6% from 12 measured ones, some of them on free surfaces. That failed our check, as it did no better between like cases than predicting no change. Against 10 measured levels of dangling bonds at Si and SiC under SiO₂, HSE06 was 0.58 eV off on average (28% of the gap). That failed our check, as it did no better between like cases than predicting no change. On Si its +1/0 levels were on average 0.31 eV too low (28%), and its 0/−1 levels 0.13 eV too high (12%). On SiC those of a C adatom over a second-layer C, which may not be the measured centre, were 2.01 eV too high (62%). On the hollow site, which was tried afterwards, its +1/0 level was 0.43 eV too low (13%), and its 0/−1 level 0.92 eV too high (28%). Against 46 measured levels of main-group defects in bulk crystals, placed in the middle of such stacks' channels, HSE06 gave a value for 43, and was 0.13 eV off on average (7% of the gap). That missed our marks, but beat predicting no change between like cases. Against 24 measured levels of transition metals placed likewise, HSE06 was 0.18 eV off on average (13% of the gap). That passed our check. Against 9 measured levels in insulators, which are less surely assigned, HSE06 gave a value for 7, and was 0.54 eV off on average (8% of the insulator's calculated gap), mostly too low. That missed our marks, but beat predicting no change between like cases. Against 36 measured valence offsets at insulators, HSE06 was 0.73 eV off on average (36% of their size), mostly too low. That missed our marks, but beat predicting no change between like cases. HSE06's isotropic hyperfine couplings were a median of 22% from 9 measured ones. That missed our marks, but beat predicting no change between like cases. For Si₃N₄ on the polar faces of Al₀.₂₅Ga₀.₇₅N, the HSE06 barrier for holes from Al₀.₂₅Ga₀.₇₅N into amorphous Si₃N₄, at its (0001) face, is 0.83 eV (19% of the latter layer's calculated gap) under one laboratory's measurement. For Si₃N₄ on the polar faces of Al₀.₂₅Ga₀.₇₅N, the HSE06 barrier for electrons from Al₀.₂₅Ga₀.₇₅N into amorphous Si₃N₄, at its (0001) face, is 0.70 eV (94%) over one laboratory's measurement. At the nitride's K centre (a dangling bond on Si with three N behind it), HSE06 had the neutral's spin on that Si, as measured, at 6 of 6 sites, and the measured negative U at 2 of 6 sites (with no value at 1). The mean of its two levels was 1.22 eV too low (27% of the gap). This is no independent check. "], "members": [{"member": "F", "note": "At mid-gap HSE06 has the charge −1 when bare, and −2 with the passivant. The stack was built round an H atom at this site, so a larger passivant may have less room than one that was there as the insulator grew. In HSE06's charge 0 the passivant has left the defect's own atoms, and bonds to Si221. In HSE06's charge −1 the passivant has left the defect's own atoms, and bonds to Si221. In HSE06's charge −2 the passivant has left the defect's own atoms, and bonds to Si221. Bare: In HSE06's charge +1 and −1 every held start rebonded, so that the defect left the site at which it was made, or spread into the glass. A level to a charge that stayed includes that rearrangement, which needn't be undone when the carrier returns. Bare: In r²SCAN charge 0 lies 0.50 eV lower, by its relaxation alone, once the defect has moved to a site nearby, which isn't counted here. Bare: In HSE06's charge +1 the stack's own anions have bonded to each other (N173–N237), which takes two holes. A level that makes such a bond may be the stack's own, and the search reaches it beside only some defects. With the passivant: In HSE06's charge 0, −1 and −2 every held start rebonded, so that the defect left the site at which it was made, or spread into the glass. With the passivant: In r²SCAN charge 0 is the lowest in part of the gap, by its relaxation alone, once the defect has moved to a site nearby, which isn't counted here. With the passivant: In HSE06's charge −2 one of the stack's own H atoms has left its bond (N13–H174), which makes another defect. Its energy and levels include that reaction.", "HSE06": 3.3, "HISS": 3.42, "r²SCAN": 3.72}, {"member": "H", "note": "At mid-gap HSE06 has the charge −1 when bare, and 0 with the passivant. At the valence edge the capped site is only metastable, as HSE06 puts it 1.91 eV over the bare defect and a separate proton. The energies given are the capped site's, and no form with the H as a proton beside the bare defect is counted. Bare: In HSE06's charge +1 and −1 every held start rebonded, so that the defect left the site at which it was made, or spread into the glass. A level to a charge that stayed includes that rearrangement, which needn't be undone when the carrier returns. Bare: In r²SCAN charge 0 lies 0.50 eV lower, by its relaxation alone, once the defect has moved to a site nearby, which isn't counted here. Bare: In HSE06's charge +1 the stack's own anions have bonded to each other (N173–N237), which takes two holes. A level that makes such a bond may be the stack's own, and the search reaches it beside only some defects.", "HSE06": 3.45, "HISS": 3.59, "r²SCAN": 3.28}], "agreement": {"margin": 0.05, "all methods": {"on_each_member's_sign": {"agree": 2, "disagree": 0}, "on_each_pair's_order": {"agree": 0, "disagree": 1}}, "HISS against HSE06": {"on_each_member's_sign": {"agree": 2, "disagree": 0}, "on_each_pair's_order": {"agree": 1, "disagree": 0}, "mean_difference": 0.13, "mean_absolute_difference_as_percent_of_the_mean_size": 3.9, "mean_absolute_difference_in_changes_between_members_as_percent_of_their_mean_size": 13.3}, "r²SCAN against HSE06": {"on_each_member's_sign": {"agree": 2, "disagree": 0}, "on_each_pair's_order": {"agree": 0, "disagree": 1}, "mean_difference": 0.125, "mean_absolute_difference_as_percent_of_the_mean_size": 8.7, "mean_absolute_difference_in_changes_between_members_as_percent_of_their_mean_size": 393.3}}}, {"quantity": "the energy that passivation takes up, in eV, with atoms exchanged with their elements and the Fermi level at mid-gap in Al₀.₂₅Ga₀.₇₅N", "methods_and_checks": ["Plane-wave PAW DFT, with waves that fade out about a cutoff of 510 eV and end at 561, the one k-point (¼, ¼, ¼) and 0.01 eV of Gaussian smearing. The meta-GGA r²SCAN and the screened hybrid HSE06 each relaxed all the atoms, at a fixed lattice. The learned potential PET-MAD proposed the forms. Each defect is in its lowest held charge, and a group such as OH is whole unless a note says otherwise. A layer's band edges are calculated apart, in the same functional on a k-mesh, and lined up by the potential at its inner atoms. They are the bulk material's, and lack a thin layer's confinement, though a monolayer's are those of the lone sheet. A crystal's have r²SCAN's shift from spin–orbit coupling, which nothing else has, and a glass's lie in the tails of its bands. Against 10 measured activation energies of H₂'s reaction with dangling bonds and of the H's loss, with zero-point terms, HSE06 was 0.35 eV off on average (16% of their size). That missed our marks, but beat predicting no change between like cases. The others' mean misses were: HISS 0.36 eV (17%), r²SCAN 0.39 eV (18%). At the Si and Ge of a channel, its barriers counted from H₂ in the gas were on average 0.33 eV too low (21%), and its energies to free an H atom 0.48 eV too high (18%). Some of the measured barriers count from H₂ dissolved in the oxide, which could move that first error by 0.1 eV (6%) either way. Those are all in Si, SiGe, SiC or SiO₂, and no other material's, passivant's or step's energy was checked. r²SCAN's anharmonic X–H stretches were on average 2.6% from 12 measured ones, some of them on free surfaces. That failed our check, as it did no better between like cases than predicting no change. Against 10 measured levels of dangling bonds at Si and SiC under SiO₂, HSE06 was 0.58 eV off on average (28% of the gap). That failed our check, as it did no better between like cases than predicting no change. On Si its +1/0 levels were on average 0.31 eV too low (28%), and its 0/−1 levels 0.13 eV too high (12%). On SiC those of a C adatom over a second-layer C, which may not be the measured centre, were 2.01 eV too high (62%). On the hollow site, which was tried afterwards, its +1/0 level was 0.43 eV too low (13%), and its 0/−1 level 0.92 eV too high (28%). Against 46 measured levels of main-group defects in bulk crystals, placed in the middle of such stacks' channels, HSE06 gave a value for 43, and was 0.13 eV off on average (7% of the gap). That missed our marks, but beat predicting no change between like cases. Against 24 measured levels of transition metals placed likewise, HSE06 was 0.18 eV off on average (13% of the gap). That passed our check. Against 9 measured levels in insulators, which are less surely assigned, HSE06 gave a value for 7, and was 0.54 eV off on average (8% of the insulator's calculated gap), mostly too low. That missed our marks, but beat predicting no change between like cases. Against 36 measured valence offsets at insulators, HSE06 was 0.73 eV off on average (36% of their size), mostly too low. That missed our marks, but beat predicting no change between like cases. HSE06's isotropic hyperfine couplings were a median of 22% from 9 measured ones. That missed our marks, but beat predicting no change between like cases. For Si₃N₄ on the polar faces of Al₀.₂₅Ga₀.₇₅N, the HSE06 barrier for holes from Al₀.₂₅Ga₀.₇₅N into amorphous Si₃N₄, at its (0001) face, is 0.83 eV (19% of the latter layer's calculated gap) under one laboratory's measurement. For Si₃N₄ on the polar faces of Al₀.₂₅Ga₀.₇₅N, the HSE06 barrier for electrons from Al₀.₂₅Ga₀.₇₅N into amorphous Si₃N₄, at its (0001) face, is 0.70 eV (94%) over one laboratory's measurement. At the nitride's K centre (a dangling bond on Si with three N behind it), HSE06 had the neutral's spin on that Si, as measured, at 6 of 6 sites, and the measured negative U at 2 of 6 sites (with no value at 1). The mean of its two levels was 1.22 eV too low (27% of the gap). This is no independent check. "], "members": [{"member": "F", "note": "At mid-gap HSE06 has the charge −1 when bare, and −2 with the passivant. The stack was built round an H atom at this site, so a larger passivant may have less room than one that was there as the insulator grew. In HSE06's charge 0 the passivant has left the defect's own atoms, and bonds to Si221. In HSE06's charge −1 the passivant has left the defect's own atoms, and bonds to Si221. In HSE06's charge −2 the passivant has left the defect's own atoms, and bonds to Si221. Bare: In HSE06's charge +1 and −1 every held start rebonded, so that the defect left the site at which it was made, or spread into the glass. A level to a charge that stayed includes that rearrangement, which needn't be undone when the carrier returns. Bare: In r²SCAN charge 0 lies 0.50 eV lower, by its relaxation alone, once the defect has moved to a site nearby, which isn't counted here. Bare: In HSE06's charge +1 the stack's own anions have bonded to each other (N173–N237), which takes two holes. A level that makes such a bond may be the stack's own, and the search reaches it beside only some defects. With the passivant: In HSE06's charge 0, −1 and −2 every held start rebonded, so that the defect left the site at which it was made, or spread into the glass. With the passivant: In r²SCAN charge 0 is the lowest in part of the gap, by its relaxation alone, once the defect has moved to a site nearby, which isn't counted here. With the passivant: In HSE06's charge −2 one of the stack's own H atoms has left its bond (N13–H174), which makes another defect. Its energy and levels include that reaction.", "HSE06": -2.52, "HISS": -2.77, "r²SCAN": -2.86}, {"member": "H", "note": "At mid-gap HSE06 has the charge −1 when bare, and 0 with the passivant. At the valence edge the capped site is only metastable, as HSE06 puts it 1.91 eV over the bare defect and a separate proton. The energies given are the capped site's, and no form with the H as a proton beside the bare defect is counted. Bare: In HSE06's charge +1 and −1 every held start rebonded, so that the defect left the site at which it was made, or spread into the glass. A level to a charge that stayed includes that rearrangement, which needn't be undone when the carrier returns. Bare: In r²SCAN charge 0 lies 0.50 eV lower, by its relaxation alone, once the defect has moved to a site nearby, which isn't counted here. Bare: In HSE06's charge +1 the stack's own anions have bonded to each other (N173–N237), which takes two holes. A level that makes such a bond may be the stack's own, and the search reaches it beside only some defects.", "HSE06": -1.18, "HISS": -1.32, "r²SCAN": -0.95}, {"member": "O in place of the N", "note": "At mid-gap HSE06 has the charge −1 when bare, and 0 with the passivant. Bare: In HSE06's charge +1 and −1 every held start rebonded, so that the defect left the site at which it was made, or spread into the glass. A level to a charge that stayed includes that rearrangement, which needn't be undone when the carrier returns. Bare: In r²SCAN charge 0 lies 0.50 eV lower, by its relaxation alone, once the defect has moved to a site nearby, which isn't counted here. Bare: In HSE06's charge +1 the stack's own anions have bonded to each other (N173–N237), which takes two holes. A level that makes such a bond may be the stack's own, and the search reaches it beside only some defects.", "HSE06": -3.71, "HISS": -3.85, "r²SCAN": -3.56}], "agreement": {"margin": 0.05, "all methods": {"on_each_member's_sign": {"agree": 3, "disagree": 0}, "on_each_pair's_order": {"agree": 3, "disagree": 0}}, "HISS against HSE06": {"on_each_member's_sign": {"agree": 3, "disagree": 0}, "on_each_pair's_order": {"agree": 3, "disagree": 0}, "mean_difference": -0.177, "mean_absolute_difference_as_percent_of_the_mean_size": 7.2, "mean_absolute_difference_in_changes_between_members_as_percent_of_their_mean_size": 4.3}, "r²SCAN against HSE06": {"on_each_member's_sign": {"agree": 3, "disagree": 0}, "on_each_pair's_order": {"agree": 3, "disagree": 0}, "mean_difference": 0.0133, "mean_absolute_difference_as_percent_of_the_mean_size": 9.7, "mean_absolute_difference_in_changes_between_members_as_percent_of_their_mean_size": 22.5}}}]}